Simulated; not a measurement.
{"formula": "Nb3AsS3", "space_group": "P6_3/m", "property": "optical response and colour of a metal", "method": {"name": "r²SCAN", "program": "dft", "known_error": "In our tests on 21 metals, its reflectance near 633 nm missed the measured one by 4 percentage points in the median, but by 19 to 28 in copper, TiN and AuAl₂, and in an earlier test by 38 in VN."}, "notes": ["The spectrum is that of independent particles, without local fields or spin–orbit coupling. The free electrons' damping isn't calculated, but taken as 0.1 eV. The transitions between bands are smeared by 0.1 eV, and their lifetimes, which would smooth peaks and dips, are left out.", "A reflectance is a flat surface's at normal incidence, and the colour is that of its mirror reflection in daylight. They and ε are means over polarisations. The film is free-standing and has that mean ε, and the sunlight is AM1.5G. The sphere is far smaller than the wavelength, and a value for a range is a mean over photon energy.", "The lowest plasmon is taken as the first energy at which ε₁ rises through zero with an ε₂ under 2, or under 5 if that zero is sharp. The strongest peak of energy loss can lie far higher. Over 8 eV ε₁ often grazes zero, so the plasmon can be many eV wide, and another zero could have counted. Its energy hasn't been tested against measurement."], "structure": {"cell": {"a": 9.645, "c": 3.526}, "sites": [["Nb", "6h", 0.4837, 0.1143, 0.25], ["As", "2c", "1/3", "2/3", 0.25], ["S", "6h", 0.3481, 0.2933, 0.25]], "relaxed_in": "r²SCAN", "starting_structure": "a guess, made by putting other elements into another crystal's structure, and relaxing or resizing it with learned potentials"}, "values": {"unscreened_plasma_energy_of_free_electrons_eV": 2.12, "least_unscreened_plasma_energy_over_polarisations_eV": 1.36, "polarisation_of_plasmon_and_onset": "along c", "lowest_plasmon_eV": 20.71, "interband_onset_eV": null, "reflectance_percent": {"450 nm": 38, "550 nm": 41, "633 nm": 42, "650 nm": 41}, "permittivity_at_633_nm": {"ε1": 8.8, "ε2": 14}, "interband_ε2": {"0.5 eV": 30, "0.75 eV": 23, "1 eV": 13, "1.25 eV": 12, "1.5 eV": 14, "2 eV": 15, "3 eV": 9.7, "5 eV": 9.2}, "colour_CIELAB": {"L*": 71, "a*": -1, "b*": 4, "C*": 4}, "sunlight_absorbed_by_an_opaque_piece_percent": 57, "daylight_through_a_10_nm_film_percent": 33, "width_of_hyperbolic_range_eV": 0.0, "absorption_of_a_small_sphere_in_water_um2_per_um3": {"400 to 700 nm": 15, "700 to 1350 nm": 6.3}, "mean_interband_ε2_from_800_to_2500_nm": 18}, "ground_state": {"method": "r²SCAN", "program": "dft", "energy_above_hull_meV_per_atom": 55, "magnetic_order": "none"}, "notes_on_the_results": {"notes": ["The free electrons' plasma energy is 2.12 eV (1.4 across c and 3.1 along c). The plasmon is given for light polarised along c, where the crystal conducts best. That polarisation's ε₁ first rises through zero at 0.96 eV, but with an ε₂ of 15 that is too damped to count as a plasmon. The lowest zero that is sharp, or has little loss, is the plasmon at 20.71 eV.", "Up to 8 eV, the mean ε₂ of the transitions between bands has a local peak of 10 at 3.8 eV. For light polarised along c, the ε₂ of the transitions between bands is already over 1 at 0.3 eV, the lowest energy that is looked at, so no onset is given. A clear window, in which it stays under 1 just above the plasmon, is looked for only where the plasmon lies under 5 eV.", "At 633 nm, by axis, ε is 9.8 + 16i across c and 6.9 + 9.0i along c. Depending on the polarisation, it reflects 45% across c and 34% along c, a contrast of 11 points.", "Between 0.5 and 5 eV, a small sphere of it in water absorbs with its most prominent peak at 3.20 eV, where its cross-section for each volume is 26 μm² per μm³ and ε is 1.7 + 7.0i for the polarisation that absorbs most. By 5 eV that cross-section has risen further, to 35. The sphere's plasmon needs ε₁ near −3.5 and a small ε₂.", "From 5.99 eV to 7.60 eV, ε₁ is negative for one polarisation and positive for another, and that is the widest of several such stretches. But to count as hyperbolic it has to be larger in size than ε₂ in both, and no such range is 0.05 eV wide. Within that stretch it comes nearest at 6.14 eV, where ε is 1.5 + 9.7i across c and −1.2 + 7.5i along c."]}, "run_times": {"this_property": ["r²SCAN single point with independent-particle optics (14 atoms, 300 k-points, 187 bands, k·p interpolation between the k-points): 2.0 min on 4 vCPUs (AMD EPYC)."]}}